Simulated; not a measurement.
{"formula": "RbTlB2Cl8", "space_group": "P-3", "property": "refractive index and optical absorption", "method": {"name": "r²SCAN with spin–orbit coupling, by independent particles, with the shift that would give HSE06's gap without the coupling, and without excitons, local fields or phonons", "program": "dft", "known_error": "In our tests it missed 15 measured gaps of compounds of Tl, Pb or Bi by 0.4 eV on average, mostly too low, and eight refractive indices were 4% too high."}, "notes": ["Each transition is smeared by 0.1 eV, which limits how well an onset is placed.", "In our tests on five halides of Tl or Pb, HSE06's gap with the coupling was 0.4 to 1.0 eV narrower than the measured one.", "The remaining notes are on the crystal's structure and ground state.", "Without spin–orbit coupling, the gap in r²SCAN+rVV10 of a halide of Tl or Pb is typically about 10% too narrow.", "With spin–orbit coupling a gap in r²SCAN+rVV10 is usually too narrow, so it needn't be nearer the real one than the gap without."], "values": {"refractive_index_at_long_wavelengths": 1.72, "electronic_permittivity": 2.97, "refractive_index_at_589_nm": 1.75, "refractive_index_at_589_nm_by_polarisation": {"across c": 1.75, "along c": 1.74}, "birefringence_at_long_wavelengths": 0.01, "birefringence_at_589_nm": 0.012, "abbe_number": 40, "onset_of_direct_absorption_at_1_per_μm_eV": 5.8, "onset_above_band_gap_eV": 0.15, "onset_of_direct_absorption_at_10_per_μm_eV": 5.8, "direct_absorption_at_589_nm_per_μm": 0, "efficiency_of_an_ideal_solar_cell_0.5_μm_thick_by_direct_absorption_percent": 0.0}, "structure": {"cell": {"a": 6.048, "c": 10.085}, "sites": [["Rb", "1a", 0, 0, 0], ["Tl", "1b", 0, 0, 0.5], ["B", "2d", "1/3", "2/3", 0.2912], ["Cl", "2d", "1/3", "2/3", 0.4744], ["Cl", "6g", 0.0298, 0.3905, 0.2307]], "relaxed_in": "r²SCAN+rVV10", "starting_structure": "a calculated one from the Alexandria database"}, "ground_state": {"method": "r²SCAN+rVV10", "program": "dft", "energy_above_hull_meV_per_atom": 24, "magnetic_order": "none"}, "notes_on_the_results": {"notes": ["Every transition is moved up by 0.78 eV, which without the coupling would make the least direct gap 6.43 eV, as in HSE06. The coupling narrows r²SCAN's least direct gap by 0.63 eV, to 5.02 eV, which the shift makes 5.80 eV. It narrows r²SCAN's band gap by 0.59 eV, and the same change turns the 6.24 eV in HSE06 into 5.65 eV.", "Up to 13 eV, the mean ε₂, smoothed by 0.1 eV, has 5 peaks, of which the lowest in energy and the most prominent are 1.6 at 5.9 eV, 3.9 at 9.1 eV, 3.8 at 9.9 eV and 4.8 at 12.4 eV.", "Without the coupling, by the same functional and shift, absorption would reach 1 per μm at 6.43 eV, which is 0.19 eV above its band gap of 6.24 eV; the index at 589 nm would be 1.74; the Abbe number would be 42.3; a film's efficiency would be 0.0%."]}, "run_times": {"this_property": ["r²SCAN single point, 2 runs (12 atoms): 8 s (36 k-points) and 16 s (150 k-points) on 4 vCPUs (Intel Xeon).", "r²SCAN single point with band energies, 3 runs (12 atoms, 36 k-points): from 14 s (bands at 21 k-points) to 16 s (bands at 51 k-points) on 4 vCPUs (Intel Xeon), summing to 45 s.", "HSE06 single point with band energies (12 atoms, 18 k-points, bands at 4 k-points): 14 s on 16 vCPUs (AMD EPYC).", "r²SCAN+SOC single point with band energies (12 atoms, 36 k-points, with a search for the band edges over many further k-points): 13 s on 16 vCPUs (Intel Xeon).", "r²SCAN+SOC single point with independent-particle optics (12 atoms, 75 k-points, 2,025-point k-mesh for the optics, 210 bands): 5.0 min on 16 vCPUs (AMD EPYC).", "r²SCAN single point with independent-particle optics (12 atoms, 75 k-points, 2,025-point k-mesh for the optics, 105 bands): 38 s on 16 vCPUs (Intel Xeon).", "r²SCAN single point with independent-particle optics (12 atoms, 75 k-points, 105 bands, k·p interpolation between the k-points): 30 s on 4 vCPUs (Intel Xeon).", "Together these used 1.7 vCPU-hours."]}}